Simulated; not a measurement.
{"formula": "Au2Zn8In", "space_group": "C2/m", "property": "Bader charges", "method": {"name": "r²SCAN, with Bader's analysis of the density", "program": "our DFT code", "known_error": "In our tests on over 100 crystals, our DFT code's and VASP's mean charges of an element differed by 0.01 e in the median, and by about 0.3 e at most, in perchlorates, where our DFT code's match a calculation with all the electrons."}, "notes": ["Sites are numbered by element in the order of the structure's list, and are given only where an element's atoms differ by 0.05 e or more.", "A Bader charge is not an oxidation state: in a salt it's usually smaller, and in an alloy it also counts how the atoms share the space.", "Our own script averages the atoms' charges, and gives any maximum of the density on a bond between two like atoms of a non-metal or metalloid to those atoms.", "Electrons between the atoms, as in an electride, count as an atom's unless the density has a maximum there.", "The values leave out spin–orbit coupling."], "values": {"mean_charges_e": {"Au": -0.91, "Zn": 0.19, "In": 0.28}, "charges_of_unlike_sites_e": {"Zn1": 0.37, "Zn2": 0.1, "Zn3": 0.15}, "mean_basin_volumes_Å3": {"Au": 22.4, "Zn": 14.7, "In": 21.9}}, "structure": {"cell": {"a": 12.657, "b": 5.717, "c": 5.174, "beta": 99.56}, "sites": [["Au", "4i", 0.244, 0, 0.2854], ["Zn", "4i", 0.2484, 0, 0.7951], ["Zn", "4i", 0.4319, 0, 0.1413], ["Zn", "8j", 0.0924, 0.2533, 0.4387], ["In", "2a", 0, 0, 0]], "relaxed_in": "r²SCAN", "starting_structure": "a calculated one from the Alexandria database"}, "ground_state": {"method": "r²SCAN", "program": "our DFT code", "energy_above_hull_meV_per_atom": 109, "magnetic_order": "none"}, "run_times": {"this_property": ["Our DFT code, r²SCAN single point with Bader charges (11 atoms, 504 k-points): 13 s on 16 vCPUs (AMD EPYC)."]}}